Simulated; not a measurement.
{"formula": "MnNi14Sb", "space_group": "P4/mmm", "property": "electric field gradients and quadrupole couplings", "method": {"name": "r²SCAN", "program": "our DFT code", "known_error": "In our tests on 74 crystals, none a known magnet or with a U, 83 quadrupole couplings lay typically 10% from the measured ones, but small ones can be far off, and in four salts with nearly degenerate d orbitals Fe's Mössbauer splittings were mostly 1.6 to 3 times too large."}, "notes": ["The gradients are for atoms at rest. Vzz is the tensor's principal value of largest size. A coupling is the size of eQVzz/h, for the isotope's tabulated quadrupole moment Q (Stone, IAEA, INDC(NDS)-0833, 2021). A site's number counts its element's sites in the structure's order.", "Spin–orbit coupling is left out, which can move the gradients at and beside Sb. In our tests it moved some heavy elements' by next to nothing, and Bi's in Bi₂Se₃ by over half.", "The gradient at Ni2, Ni3, Ni4 and Ni5 is less sure than the known error says. In our repeats of gradients over 0.3 × 10²¹ V/m² that passed our other checks, our DFT code's and VASP's sizes differed by over a quarter at 17 of 48 sites of Ni and 12 of 44 of Ir, against 4% of all others.", "The gradients are those of the magnetic state, whose order, uneven filling of the orbitals or slight distortion can give a site a gradient or an asymmetry that the structure's symmetry forbids. Where it makes a site's atoms differ, the largest is given. An NQR line leaves out the hyperfine field of that order, which would split it.", "The remaining notes are on the crystal's structure and ground state.", "r²SCAN can give a metal moments that are too large, or that the real one lacks, and can choose the wrong order."], "caution": "Some of these results are doubtful; see the notes after them.", "structure": {"cell": {"a": 5.031, "c": 7.102}, "sites": [["Mn", "1a", 0, 0, 0], ["Ni", "1b", 0, 0, 0.5], ["Ni", "1d", 0.5, 0.5, 0.5], ["Ni", "2e", 0, 0.5, 0.5], ["Ni", "2f", 0, 0.5, 0], ["Ni", "8r", 0.2465, 0.2465, 0.2619], ["Sb", "1c", 0.5, 0.5, 0]], "relaxed_in": "r²SCAN", "starting_structure": "a calculated one from the Alexandria database"}, "values": {"sites": {"Mn": {"Vzz_1e21_V_per_m2": -1.46, "asymmetry": 0.0, "isotope": "55Mn", "quadrupole_coupling_size_MHz": 11.7, "highest_NQR_line_MHz": 3.5}, "Ni1": {"Vzz_1e21_V_per_m2": null}, "Ni2": {"Vzz_1e21_V_per_m2": -0.22, "asymmetry": 0.0, "isotope": "61Ni", "quadrupole_coupling_size_MHz": 0.876, "highest_NQR_line_MHz": 0.438}, "Ni3": {"Vzz_1e21_V_per_m2": 0.88, "asymmetry": 0.48, "isotope": "61Ni", "quadrupole_coupling_size_MHz": 3.43, "highest_NQR_line_MHz": 1.78}, "Ni4": {"Vzz_1e21_V_per_m2": -1.35, "asymmetry": 0.0, "isotope": "61Ni", "quadrupole_coupling_size_MHz": 5.29, "highest_NQR_line_MHz": 2.65}, "Ni5": {"Vzz_1e21_V_per_m2": 0.86, "asymmetry": 0.59, "isotope": "61Ni", "quadrupole_coupling_size_MHz": 3.36, "highest_NQR_line_MHz": 1.78}, "Sb": {"Vzz_1e21_V_per_m2": 2.28, "asymmetry": 0.0, "Vzz_axis": "along c", "isotope": "121Sb", "quadrupole_coupling_size_MHz": 30.0, "highest_NQR_line_MHz": 9.0}}}, "ground_state": {"method": "r²SCAN", "program": "our DFT code", "energy_above_hull_meV_per_atom": 42, "magnetic_order": "ferromagnetic"}, "notes_on_the_results": {"notes": ["In 10²¹ V/m², Vzz comes out as −0.27 (asymmetry 0.00) at Ni1. That isn't given as a value, since it changes much with the k-points.", "By Löwdin's projections, Sb's p orbital along the axis of Vzz holds 1.24 electrons, and the two across it 1.24 each on average. These counts move charge from anions to cations, so they compare only between sites with like neighbours, and to about 0.03 electron. In our tests an imbalance of under 0.2 electron followed the gradient poorly.", "At Mn, Ni2, Ni3, Ni4 and Ni5, a coarser mesh of k-points may change the gradient by up to a quarter, or by 0.04 × 10²¹ V/m² where it is small."]}, "run_times": {"this_property": ["Our DFT code, r²SCAN single point with electric field gradients, 2 runs (16 atoms, spin-polarised): 76 s (490 k-points) and 2.0 min (972 k-points) on 16 vCPUs (Intel Xeon).", "Our DFT code, r²SCAN single point (16 atoms, 1,210 k-points, spin-polarised): 4.5 min on 16 vCPUs (Intel Xeon).", "Together these used 2.1 vCPU-hours."]}}